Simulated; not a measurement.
{"formula": "PdSnS", "space_group": "Pca2_1", "property": "piezoelectric response", "method": {"name": "r²SCAN, from the Berry phases and stresses of strained cells, the Born charges and the vibrations at Γ, at 0 K", "program": "dft", "known_error": "In our tests of r²SCAN on three crystals like wurtzite, d₃₃ was 2 to 20% from the measured one, and a soft crystal's coefficients, or those whose electrons' and atoms' parts largely cancel, can be much further off."}, "notes": ["The coefficients are the independent ones of one domain, in Voigt's notation, with x along a and y in the plane of a and b. e is for a held strain, and d for a free crystal. Both change sign in the inverted crystal.", "The values leave out spin–orbit coupling."], "caution": "Some of these results are doubtful; see the notes after them.", "structure": {"cell": {"a": 6.181, "b": 6.186, "c": 6.15}, "sites": [["Pd", "4a", 0.0062, 0.2346, 0], ["Sn", "4a", 0.1128, 0.6354, 0.1096], ["S", "4a", 0.1228, 0.1299, 0.3764]], "relaxed_in": "r²SCAN", "starting_structure": "a calculated one from the Open Quantum Materials Database"}, "values": {"largest_longitudinal_e_C_per_m2": 0.31, "largest_longitudinal_d_pC_per_N": 2.7, "largest_shear_d_pC_per_N": 5.5, "size_of_hydrostatic_d_pC_per_N": 1.1, "largest_longitudinal_g_mV_m_per_N": 8.6, "largest_thickness_coupling_k2_percent": 0.2, "largest_shear_thickness_coupling_k2_percent": 0.6, "largest_clamped_film_e31f_C_per_m2": 0.56, "largest_harvesting_figure_GPa": 0.96, "e_C_per_m2": {"e15": -0.23, "e24": -0.18, "e31": -0.46, "e32": -0.2, "e33": 0.31}, "d_pC_per_N": {"d15": -5.0, "d24": -4.7, "d31": -3.0, "d32": -0.8, "d33": 2.7}, "elastic_constants_GPa": {"C11": 192, "C12": 63.5, "C13": 60.2, "C22": 196, "C23": 55.6, "C33": 195, "C44": 38.8, "C55": 45.5, "C66": 40.9}}, "ground_state": {"method": "r²SCAN", "program": "dft", "energy_above_hull_meV_per_atom": 0, "magnetic_order": "none"}, "notes_on_the_results": {"notes": ["The longitudinal e is largest in size along c, at +0.31 C/m². Of that, −0.88 comes from the electrons with the atoms held, and +1.19 from the atoms' shifts, to which the vibration at 158 cm⁻¹ (57% Sn, 24% Pd and 19% S, by kinetic energy) gives +1.06.", "A plate's most nearly longitudinal thickness vibration has a coupling k² of up to 0.2%, with the plate's normal along (x, y, z) = (0.85, 0.00, 0.52). Along it, the static permittivity with the cell held is 34.4, and the stiffness against stretching is 176 GPa. A shear thickness vibration's k² is up to 0.6%, with the normal along (x, y, z) = (0.52, 0.00, 0.86). Its motion is along (x, y, z) = (0.90, 0.00, −0.44), with an e of 0.34 C/m² in size and a stiffness at zero field of 61.1 GPa. The static permittivity along that normal is 35.5.", "In a film that its substrate holds in the plane, the transverse coefficient e₃₁,f, which is the charge on its faces for a stretch in the plane, is up to 0.56 C/m² in size, with the film's normal along c. With that normal, e₃₁,f is −0.56 C/m² for a stretch along (x, y, z) = (1.00, 0.00, 0.00), against −0.29 for one across that. Of the −0.56, +0.60 comes from the electrons with the atoms held, and −1.16 from the atoms' shifts, to which the vibration at 158 cm⁻¹ (57% Sn, 24% Pd and 19% S, by kinetic energy) gives −1.34. The harvesting figure e₃₁,f²/ε is up to 0.96 GPa, with the normal along c, where the film's relative permittivity is 36.2.", "In size, the largest longitudinal d is 2.7 pC/N, along c. The largest voltage coefficient g of a plate with electrodes on its faces, which is d over the free crystal's permittivity, both along its normal, is 8.6 mV m/N, along (x, y, z) = (0.87, 0.00, 0.49). The largest shear coefficient of any cut is 5.5 pC/N in size, with the field along (x, y, z) = (0.51, 0.00, 0.86), and the shear in a plane that contains the field. The hydrostatic coefficient, which is the polarisation that an equal pressure on all sides gives, is 1.1 pC/N in size. For a field along the polar axis, in whichever sense gives the larger result, the least of the three principal strain coefficients is −2.7 pC/N.", "The electrons' and the atoms' parts largely cancel, so e and the figures that follow from it are rough.", "The remaining notes are on the crystal's structure and ground state.", "In r²SCAN, a gap as narrow as this crystal's is often half the real one, or less."]}, "run_times": {"this_property": ["r²SCAN DFPT Γ-point phonons, permittivity and Born charges with their ground state (12 atoms, 144 k-points, 900-point k-mesh for the density and further k-points of its own for the field's response): 2.8 min on 16 vCPUs (AMD EPYC).", "r²SCAN single point with Berry-phase polarisation, 7 runs (12 atoms, 8×8×8 k-mesh): 23 to 53 s each on 16 vCPUs, summing to 4.2 min.", "Together these used 1.9 vCPU-hours."]}}